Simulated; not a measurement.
{"formula": "RbH", "space_group": "Fm-3m", "property": "relaxed structure and ground state", "method": {"name": "r²SCAN", "program": "ABINIT 10.8.3", "in_general": "The crystal is relaxed with density functional theory in ABINIT, a plane-wave PAW code, using r²SCAN, a meta-GGA functional, with spin. DFT starts from a learned potential's guess (PET-MAD or PET-OMat) where that lies near the starting structure, and from the starting structure too where the guess goes far. A few collinear magnetic orders are tried wherever a moment survives, and the relaxation keeps the starting symmetry unless such an order lowers it. All this is at 0 K, for perfectly ordered crystals, without zero-point energy, spin–orbit coupling, a Hubbard U or long-range dispersion forces. ABINIT's PAW files are the JTH set, which was made with PBE."}, "values": {"volume_Å3_per_atom": 27.3, "density_g_per_cm3": 2.63, "formation_energy_eV_per_atom": -0.251, "band_gap_eV": 3.35, "least_direct_gap_eV": 3.35, "magnetic_order": "none"}, "structure": {"cell": {"a": 6.022}, "sites": [["Rb", "4a", 0, 0, 0], ["H", "4b", 0.5, 0.5, 0.5]], "relaxed_in": "r²SCAN", "starting_structure": "a measured one, of the deuterated compound, from the Crystallography Open Database", "before_relaxation": {"space_group": "Fm-3m", "cell": {"a": 6.026}, "sites": [["Rb", "4a", 0, 0, 0], ["H", "4b", 0.5, 0.5, 0.5]]}}, "measured": ["Measured at 298 K: a = 6.026 Å (Fahlquist et al., Journal of the American Chemical Society, 2011; COD 4106785). That crystal had deuterium in place of hydrogen. The relaxed volume is 0.2% smaller."], "notes_on_the_results": {"notes": ["Relaxed RbH: space group Fm-3m, 2 atoms in the primitive cell, 27.30 Å³ per atom, 2.63 g/cm³", "Neighbours: Rb has 6 H at 3.01 Å [RbH₆ octahedron]. H has 6 Rb at 3.01 Å.", "Formation energy: −0.251 eV per atom, from bcc Rb (space group Im-3m) and H₂ molecules.", "Magnetism: no moments survive from a start with parallel spins.", "Band gap (r²SCAN): 3.35 eV, direct, at L."]}, "run_times": {"this_calculation": ["ABINIT, r²SCAN single point (2 atoms, 5×5×5 k-mesh, spin-polarised, light settings): 31 s on 16 vCPUs (Intel Xeon).", "The learned potential PET-OMat, finite-difference Hessian to precondition DFT's relaxation, 2 runs (2 atoms): 7 to 8 s each on 4 vCPUs (Intel Xeon).", "ABINIT, r²SCAN relaxation, 2 runs (2 atoms): 28 s (5×5×5 k-mesh, 2 steps) and 68 s (7×7×7 k-mesh, 3 steps) on 16 vCPUs.", "ABINIT, r²SCAN single point with band energies (2 atoms, 6×6×6 k-mesh, bands at 50 k-points): 33 s on 16 vCPUs (AMD EPYC).", "Together these used 44 vCPU-minutes."]}}